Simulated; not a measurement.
{"formula": "Sm5Ir2", "space_group": "C2/c", "property": "surface energy and work function", "of": {"face": "(1 1 0)", "termination": "Sm, with Ir at 0.94 Å beneath it as cut"}, "method": {"name": "r²SCAN on a slab", "program": "our DFT code", "known_error": "In our r²SCAN tests, work functions were 0.2 eV too low on average and up to 0.7 (37 faces of 16 crystals), and five elements' mean surface energies within 21% of measurement; compounds' are untested."}, "notes": ["The surface stress is rough: in our test on one face of a metal, it went from 0.8 to 1.9 N/m with the mesh and the thickness.", "The cut breaks 14.2 Sm–Sm (3.64 to 3.70 Å) and 9.5 Sm–Ir (2.89 to 3.16 Å) bonds per nm², for the two new faces together.", "The slab is bare and stoichiometric. A learned potential (PET-OMat) chose its cut and starting positions, from which r²SCAN relaxed it. A reconstruction may have been missed, and no other thickness was tried.", "The values leave out spin–orbit coupling.", "The remaining notes are on the crystal's structure and ground state.", "Sm is calculated as trivalent, with its 4f electrons held in the core, so their moment and levels are left out. Its PAW file is pslibrary's, regenerated with an added f projector that was set by agreement with VASP.", "The ground state's values with spin–orbit coupling are our DFT code's without it, plus the changes that VASP finds in r²SCAN, since our DFT code can't add it with our PAW files that hold 4f electrons in the core."], "structure": {"cell": {"a": 16.268, "b": 6.631, "c": 7.231, "beta": 96.54}, "sites": [["Sm", "4e", 0, 0.0678, 0.25], ["Sm", "8f", 0.0923, 0.3862, 0.9168], ["Sm", "8f", 0.2183, 0.0659, 0.3185], ["Ir", "8f", 0.111, 0.2138, 0.5733]], "relaxed_in": "r²SCAN", "starting_structure": "a calculated one from the Materials Project", "slab": {"atoms": 28, "thickness_A": 12.3, "surface_cell": {"a": 7.23, "b": 8.78, "gamma": 96.1}}}, "values": {"surface_energy_J_per_m2": 1.11, "work_function_eV": 2.84, "tensile_surface_stress_averaged_over_directions_N_per_m": 0.6, "outer_atoms_move_out_from_slab_middle_A": {"Sm": -0.33}}, "ground_state": {"method": "r²SCAN", "program": "our DFT code", "energy_above_hull_meV_per_atom": 0, "magnetic_order_without_4f_moments": "none"}, "run_times": {"this_property": ["The learned potential PET-OMat, first guess at the structure, which DFT may not use (14 atoms): 6 s on 4 vCPUs (Intel Xeon).", "The learned potential PET-OMat, screening and relaxations of candidate slabs, 3 runs (at most 112 atoms): from 36 s (1 face) to 3.4 min (15 faces) on 16 vCPUs (AMD EPYC), summing to 5.2 min.", "Our DFT code, r²SCAN relaxation in a fixed cell, 4 runs (cell with vacuum): from 53 s (28 atoms, 30 k-points, 5 steps) to 7.1 min (56 atoms, 18 k-points, 12 steps) on 16 vCPUs (AMD EPYC), summing to 10 min.", "Our DFT code, r²SCAN single point, 8 runs: from 56 s (28 atoms, 72 k-points, cell with vacuum) to 4.2 min (56 atoms, 36 k-points, cell with vacuum) on 16 vCPUs (AMD EPYC), summing to 14 min.", "Together these used 7.9 vCPU-hours.", "These runs were for 4 cuts of its faces together."]}}